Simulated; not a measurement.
{"series": "Ions by the loss of H from SnH₄₋ₙBrₙ, in the gas", "what_changes": "the number of H ligands that Br replaces, n", "about": "These values are gathered from the members' own records, and the series may have further members that aren't given here. A pair of members is compared in the methods that have both. The methods disagree on it if two put it in opposite orders, each by more than any stated margin, and it's otherwise too close to tell if one is within that margin. Signs are counted likewise. A percentage is null where the mean size is within the margin. Agreement between methods doesn't show that they're right.", "quantities": [{"quantity": "the threshold at 0 K of dissociative attachment, with the electron on what is lost, in eV", "methods_and_checks": ["A threshold is the least energy that an electron has to bring for the parts at rest, with no barrier or resonance calculated, and a negative one means that the step gives out energy. Single points in PySCF, in a triple-zeta basis with diffuse functions (quadruple zeta for CCSD(T)), on ωB97X-D3(BJ) structures, with a shared spin–orbit shift and, unless the value is vertical, zero-point energy. A member may never have been made. Each ion has the lowest form that any start reached. Other isomers weren't searched for, and may lie lower. Thresholds of attachment aren't checked against measurements."], "members": [{"member": "e⁻ + SnH3Br → SnH2Br + H⁻", "ωB97M-V": 2.36, "PBE0-D3(BJ)": 2.41, "r²SCAN-D4": 2.31, "B2GP-PLYP-D3(BJ)": 2.53, "CCSD(T)": 2.42}, {"member": "e⁻ + SnH2Br2 → SnHBr2 + H⁻", "ωB97M-V": 2.22, "PBE0-D3(BJ)": 2.26, "r²SCAN-D4": 2.14, "B2GP-PLYP-D3(BJ)": 2.37, "CCSD(T)": 2.29}, {"member": "e⁻ + SnHBr3 → SnBr3 + H⁻", "ωB97M-V": 2.06, "PBE0-D3(BJ)": 2.08, "r²SCAN-D4": 1.97, "B2GP-PLYP-D3(BJ)": 2.19, "CCSD(T)": 2.14}], "agreement": {"margin": 0.05, "all methods": {"on_each_member's_sign": {"agree": 3, "disagree": 0}, "on_each_pair's_order": {"agree": 3, "disagree": 0}}, "PBE0-D3(BJ) against ωB97M-V": {"on_each_member's_sign": {"agree": 3, "disagree": 0}, "on_each_pair's_order": {"agree": 3, "disagree": 0}, "mean_difference": 0.0367, "mean_absolute_difference_as_percent_of_the_mean_size": 1.7, "mean_absolute_difference_in_changes_between_members_as_percent_of_their_mean_size": 10.0}, "r²SCAN-D4 against ωB97M-V": {"on_each_member's_sign": {"agree": 3, "disagree": 0}, "on_each_pair's_order": {"agree": 3, "disagree": 0}, "mean_difference": -0.0733, "mean_absolute_difference_as_percent_of_the_mean_size": 3.3, "mean_absolute_difference_in_changes_between_members_as_percent_of_their_mean_size": 13.3}, "B2GP-PLYP-D3(BJ) against ωB97M-V": {"on_each_member's_sign": {"agree": 3, "disagree": 0}, "on_each_pair's_order": {"agree": 3, "disagree": 0}, "mean_difference": 0.15, "mean_absolute_difference_as_percent_of_the_mean_size": 6.8, "mean_absolute_difference_in_changes_between_members_as_percent_of_their_mean_size": 13.3}, "CCSD(T) against ωB97M-V": {"on_each_member's_sign": {"agree": 3, "disagree": 0}, "on_each_pair's_order": {"agree": 3, "disagree": 0}, "mean_difference": 0.07, "mean_absolute_difference_as_percent_of_the_mean_size": 3.2, "mean_absolute_difference_in_changes_between_members_as_percent_of_their_mean_size": 6.7}}}, {"quantity": "the threshold at 0 K of dissociative ionisation, in eV", "methods_and_checks": ["A threshold is the least energy that an electron has to bring for the parts at rest, with no barrier or resonance calculated, and a negative one means that the step gives out energy. Single points in PySCF, in a triple-zeta basis with diffuse functions (quadruple zeta for CCSD(T)), on ωB97X-D3(BJ) structures, with a shared spin–orbit shift and, unless the value is vertical, zero-point energy. A member may never have been made. Each ion has the lowest form that any start reached. Other isomers weren't searched for, and may lie lower. The check that follows covers only the members that are marked as within it. On 16 measured thresholds of dissociative ionisation (of halomethanes, three hydrides and three carbonyls), ωB97M-V is off by a mean of 0.25 eV (2.1%), which passes the limit of 3% that was set beforehand, as do its trends."], "members": [{"member": "e⁻ + SnH3Br → SnH2Br⁺ + H + 2 e⁻", "ωB97M-V": 10.83, "PBE0-D3(BJ)": 10.73, "r²SCAN-D4": 10.82, "B2GP-PLYP-D3(BJ)": 10.73, "CCSD(T)": 10.87}, {"member": "e⁻ + SnH2Br2 → SnHBr2⁺ + H + 2 e⁻", "ωB97M-V": 10.94, "PBE0-D3(BJ)": 10.81, "r²SCAN-D4": 10.87, "B2GP-PLYP-D3(BJ)": 10.81, "CCSD(T)": 10.96}, {"member": "e⁻ + SnHBr3 → SnBr3⁺ + H + 2 e⁻", "ωB97M-V": 11.08, "PBE0-D3(BJ)": 10.93, "r²SCAN-D4": 10.99, "B2GP-PLYP-D3(BJ)": 10.93, "CCSD(T)": 11.08}], "agreement": {"margin": 0.05, "all methods": {"on_each_member's_sign": {"agree": 3, "disagree": 0}, "on_each_pair's_order": {"agree": 2, "disagree": 0, "too_close_to_tell": 1}}, "PBE0-D3(BJ) against ωB97M-V": {"on_each_member's_sign": {"agree": 3, "disagree": 0}, "on_each_pair's_order": {"agree": 3, "disagree": 0}, "mean_difference": -0.127, "mean_absolute_difference_as_percent_of_the_mean_size": 1.2, "mean_absolute_difference_in_changes_between_members_as_percent_of_their_mean_size": 20.0}, "r²SCAN-D4 against ωB97M-V": {"on_each_member's_sign": {"agree": 3, "disagree": 0}, "on_each_pair's_order": {"agree": 2, "disagree": 0, "too_close_to_tell": 1}, "mean_difference": -0.0567, "mean_absolute_difference_as_percent_of_the_mean_size": 0.5, "mean_absolute_difference_in_changes_between_members_as_percent_of_their_mean_size": 32.0}, "B2GP-PLYP-D3(BJ) against ωB97M-V": {"on_each_member's_sign": {"agree": 3, "disagree": 0}, "on_each_pair's_order": {"agree": 3, "disagree": 0}, "mean_difference": -0.127, "mean_absolute_difference_as_percent_of_the_mean_size": 1.2, "mean_absolute_difference_in_changes_between_members_as_percent_of_their_mean_size": 20.0}, "CCSD(T) against ωB97M-V": {"on_each_member's_sign": {"agree": 3, "disagree": 0}, "on_each_pair's_order": {"agree": 3, "disagree": 0}, "mean_difference": 0.02, "mean_absolute_difference_as_percent_of_the_mean_size": 0.2, "mean_absolute_difference_in_changes_between_members_as_percent_of_their_mean_size": 16.0}}}, {"quantity": "the threshold at 0 K of dissociative attachment, with the electron on what remains, in eV", "methods_and_checks": ["A threshold is the least energy that an electron has to bring for the parts at rest, with no barrier or resonance calculated, and a negative one means that the step gives out energy. Single points in PySCF, in a triple-zeta basis with diffuse functions (quadruple zeta for CCSD(T)), on ωB97X-D3(BJ) structures, with a shared spin–orbit shift and, unless the value is vertical, zero-point energy. A member may never have been made. Each ion has the lowest form that any start reached. Other isomers weren't searched for, and may lie lower. Thresholds of attachment aren't checked against measurements."], "members": [{"member": "e⁻ + SnH3Br → SnH2Br⁻ + H", "ωB97M-V": 0.52, "PBE0-D3(BJ)": 0.46, "r²SCAN-D4": 0.46, "B2GP-PLYP-D3(BJ)": 0.45, "CCSD(T)": 0.51}, {"member": "e⁻ + SnH2Br2 → SnHBr2⁻ + H", "ωB97M-V": -0.31, "PBE0-D3(BJ)": -0.37, "r²SCAN-D4": -0.36, "B2GP-PLYP-D3(BJ)": -0.42, "CCSD(T)": -0.32}, {"member": "e⁻ + SnHBr3 → SnBr3⁻ + H", "ωB97M-V": -1.19, "PBE0-D3(BJ)": -1.25, "r²SCAN-D4": -1.25, "B2GP-PLYP-D3(BJ)": -1.34, "CCSD(T)": -1.2}], "agreement": {"margin": 0.05, "all methods": {"on_each_member's_sign": {"agree": 3, "disagree": 0}, "on_each_pair's_order": {"agree": 3, "disagree": 0}}, "PBE0-D3(BJ) against ωB97M-V": {"on_each_member's_sign": {"agree": 3, "disagree": 0}, "on_each_pair's_order": {"agree": 3, "disagree": 0}, "mean_difference": -0.06, "mean_absolute_difference_as_percent_of_the_mean_size": 8.9, "mean_absolute_difference_in_changes_between_members_as_percent_of_their_mean_size": 0.0}, "r²SCAN-D4 against ωB97M-V": {"on_each_member's_sign": {"agree": 3, "disagree": 0}, "on_each_pair's_order": {"agree": 3, "disagree": 0}, "mean_difference": -0.0567, "mean_absolute_difference_as_percent_of_the_mean_size": 8.4, "mean_absolute_difference_in_changes_between_members_as_percent_of_their_mean_size": 0.6}, "B2GP-PLYP-D3(BJ) against ωB97M-V": {"on_each_member's_sign": {"agree": 3, "disagree": 0}, "on_each_pair's_order": {"agree": 3, "disagree": 0}, "mean_difference": -0.11, "mean_absolute_difference_as_percent_of_the_mean_size": 16.3, "mean_absolute_difference_in_changes_between_members_as_percent_of_their_mean_size": 4.7}, "CCSD(T) against ωB97M-V": {"on_each_member's_sign": {"agree": 3, "disagree": 0}, "on_each_pair's_order": {"agree": 3, "disagree": 0}, "mean_difference": -0.01, "mean_absolute_difference_as_percent_of_the_mean_size": 1.5, "mean_absolute_difference_in_changes_between_members_as_percent_of_their_mean_size": 0.0}}}]}